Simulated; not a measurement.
{"step": "Al(N(CH3)2)3I* → Al(N(CH3)2)3* + I*", "face": "η₂-CuAl(001)", "about": "Part of a network of reactions for the thermal atomic layer deposition of CuAl on itself. The slab was cut from the crystal at rev-vdW-DF2's lattice (a = 12.064, b = 4.085, c = 6.914 Å), and is 11.3 Å thick, with its lowest 70% of atoms held and Al and Cu outermost. That cell is monoclinic, with β = 124.9°. In rev-vdW-DF2 it had the lowest surface energy of 43 endings of 6 low-index faces that aren't polar, each in its smallest cell, at chemical potentials midway between those of the film's equilibria with its two neighbouring solids. In rev-vdW-DF2's tests of this slab with Cl, CO and an adatom, a finer k-mesh than the energies' moved an energy of adsorption by up to 0.02 eV (1.6%), a wider cell (where the site was the same) by 0.01 eV (1.1%), and more held layers by 0.05 eV (3.6%), where the percentages are of those energies' mean size. The film is taken to be this form of the crystal, though it may grow in another, or be amorphous.", "method": "Plane-wave PAW DFT in our DFT code. rev-vdW-DF2 made the structures and vibrations, from starts that learned potentials proposed, and r²SCAN+rVV10, optB88-vdW and RPBE are single points on those structures. optB88-vdW is close kin to rev-vdW-DF2, so their agreement shows little, and RPBE has no dispersion, so it binds large fragments too weakly. A star marks what is adsorbed. Each fragment is alone in its cell on a clean face, where a film that grows is crowded and rough. Energies are electronic, with no zero-point energy unless they say so. The slab is Al72Cu66, with its lowest 96 atoms held, in a cell of 1.48 nm² by 30 Å, with a dipole correction. Its k-mesh is 2×2 shifted for structures and 3×3 shifted for energies, which are extrapolated from a Gaussian smearing of 0.2 eV. Each energy had a search for lower electronic states. rev-vdW-DF2's also tested for a magnet, and the other methods have spin only where it found one. Wavenumbers are with the slab held still, so by the reduced mass the stretch of a bond to one of its atoms is too low, by up to about half where that atom is much the lighter. Reactants and products are each at their lowest found, and apart, from runs that aren't among those timed here. For a metal complex that any cycle doses, a whole silane, H2, O2, O3 and N2O, that is only among the forms in which it lands from the gas. Atoms count as bonded within 1.22 times the sum of their covalent radii plus 0.1 Å, and hollows of different stacking aren't told apart.", "search": "The learned potential PET-MAD began 18 scans and 40 guesses with the bonds half made, and refined the lowest, which it also tried at 24 other places. Another learned potential climbed from 32 copies of the lowest tops. DFT tried 2 of the lowest paths, and a lower one may exist. Moves between sites and conformers are taken to be faster than the step. One calculator jumped between all these structures, which is the likely cause of any warning on its trajectory's energy.", "known_errors": ["Against 15 barriers of small molecules on Ru, Rh, Ir and NiAl, derived from measurements (three are those of functionals that match molecular beams, one of them RPBE), the mean absolute error was 0.41 eV (46% of the mean size) in rev-vdW-DF2, 0.50 (55%) in r²SCAN+rVV10, 0.35 (39%) in optB88-vdW and 0.16 (18%) in RPBE. On average rev-vdW-DF2 put the 7 from the gas 0.56 eV (77%) too low, the 5 splittings on the surface 0.29 eV (31%) too low and the 3 recombinations 0.28 eV (22%) too high. In rev-vdW-DF2, 29 differences between them of over 0.2 eV (0.87 on average) were 58% off, and 86% had the right sign. So rev-vdW-DF2 missed our pass mark (0.2 eV and 25%, with differences under 50% off and 85% right in sign). RPBE met it. Trends between faces are barely tested. No measured case had a halogen, a precursor or a large ligand, or was on Mo or a silicide.", "In all 26 whole reactions that were checked against tabulated enthalpies (of metal halides, carbonyls and RuO₄), all four methods put the way from the gaseous precursor to the film too far uphill, by a mean 1.6 to 1.9 eV a molecule (47% to 57% of the mean size). Their spread doesn't show this error, and how it's shared among the steps is unknown.", "A random 162 steps were searched again on PET-MAD alone, about three times as hard and from another seed. In rev-vdW-DF2 its top was over 0.1 eV lower (about 14% of a typical barrier) in 24, and that much higher in 11. Only 10 of the lower ones were converged saddles that lead to the products, and those were at most 0.5 eV lower.", "As a test of the program alone, VASP made r²SCAN+rVV10 single points on the same structures for 1099 steps of smaller fragments without spin. Its barriers differed from our DFT code's by a mean 0.004 eV (0.6% of their mean size), and by at most 0.03."], "outcome": "The top is a saddle that was converged on DFT's forces, with a negative curvature along its mode. DFT relaxations from its two sides gave the structures before and after it. Those could stop at 0.05 eV/Å, so either may be a shelf and no true minimum.", "top_above_the_reactants_eV": {"rev-vdW-DF2": 0.89, "r²SCAN+rVV10": 1.05, "optB88-vdW": 0.9, "RPBE": 0.59, "range": "0.46 eV, 54% of their mean size (0.16 eV without RPBE)"}, "reaction_energy_eV": {"rev-vdW-DF2": -0.04, "r²SCAN+rVV10": 0.1, "optB88-vdW": -0.04, "RPBE": -0.43, "range": "0.53 eV, 348% of their mean size (0.14 eV without RPBE)", "signs": "differ"}, "rates": {"about": "By transition-state theory, at kT/h over the highest in free energy of the top and the two sides, with no tunnelling, diffusion or count of equivalent paths. Where two fragments meet, a constant is per site, and is to be multiplied by both coverages. The adsorbate's atoms vibrate harmonically on a rigid slab, with imaginary modes and those under 50 cm⁻¹ raised to that, which understates the entropy of what is loosely bound.", "°C": [200, 300, 400], "forward": {"rev-vdW-DF2_zero_point_change_to_the_top_eV": -0.08, "rev-vdW-DF2_prefactor_over_the_top_at_300_°C_per_s": "4.1e+13", "log10_rate_constant_per_s": {"rev-vdW-DF2": [4.8, 6.4, 7.6], "r²SCAN+rVV10": [3.2, 5.0, 6.4], "optB88-vdW": [4.7, 6.3, 7.5], "RPBE": [8.1, 9.1, 9.8], "range": [4.9, 4.1, 3.4], "range_without_RPBE": [1.6, 1.4, 1.2]}}, "backward": {"rev-vdW-DF2_zero_point_change_to_the_top_eV": 0.02, "rev-vdW-DF2_prefactor_over_the_top_at_300_°C_per_s": "5.4e+11", "log10_rate_constant_per_s": {"rev-vdW-DF2": [1.5, 3.3, 4.5], "r²SCAN+rVV10": [1.4, 3.2, 4.5], "optB88-vdW": [1.4, 3.2, 4.5], "RPBE": [0.6, 2.5, 3.9], "range": [0.9, 0.8, 0.6], "range_without_RPBE": [0.1, 0.1, 0.0]}}}, "in_rev-vdW-DF2": {"apart": {"Al(N(CH3)2)3I*": "N to 1 Al (×3)", "Al(N(CH3)2)3*": "Al to 2 Al and 1 Cu; N to 1 Al (×2)", "I*": "I to 2 Al"}, "along_the_path": {"before": {"eV_against_the_top_on_the_structures_mesh": -0.14, "parting_Al1–I29_Å": 2.61, "bonded": "N to 1 Al (×2)"}, "top": {"eV_against_the_top_on_the_structures_mesh": 0.0, "parting_Al1–I29_Å": 2.82, "bonded": "Al to 1 Al; N to 1 Al (×2); I to 1 Al"}, "after": {"eV_against_the_top_on_the_structures_mesh": -0.98, "parting_Al1–I29_Å": 4.89, "bonded": "Al to 2 Al and 1 Cu; N to 1 Al (×2); I to 2 Al"}}, "at_the_top": {"bonds_to_the_slab_Å": {"Al1–Al(s)": [3.17], "N15–Al(s)": [2.01], "N24–Al(s)": [2.05], "I29–Al(s)": [2.87]}, "own_bonds_Å": {"Al1–N6": 1.84, "C2–N6": 1.45, "N6–C7": 1.45, "Al1–N15": 2.02, "C11–N15": 1.49, "N15–C16": 1.49, "Al1–N24": 1.98, "C20–N24": 1.48, "N24–C25": 1.49, "Al1–I29": 2.82}, "bader_charge_e": -1.02, "bader_charges_e": {"Al1": 2.28, "C2": 0.35, "N6": -1.38, "C7": 0.36, "C11": 0.27, "N15": -1.47, "C16": 0.26, "C20": 0.29, "N24": -1.49, "C25": 0.27, "I29": -0.71}, "work_function_eV": {"clean": 4.1, "with_it": 3.62}, "largest_move_of_a_slab_atom_Å": 0.3, "wavenumbers_cm-1": "21i 36 59 63 67 77 92 114 120 133 159 174 181 198 205 215 219 234 239 243 260 274 298 309 324 350 368 385 464 472 510 513 590 858 865 967 993 999 1053 1064 1069 1071 1075 1079 1121 1133 1137 1142 1188 1189 1246 1369 1374 1390 1396 1398 1405 1417 1418 1422 1426 1429 1435 1437 1442 1445 1451 1454 1470 2825 2841 2851 2863 2897 2900 2910 2918 2954 2968 2975 2983 2999 3003 3007 3016 3023 3035", "structure_Å": "Al1 0.00 0.00 2.79; C2 1.32 -0.31 5.35; H3 2.16 -0.53 4.69; H4 1.58 0.60 5.94; H5 1.24 -1.15 6.08; N6 0.07 -0.14 4.62; C7 -1.00 0.09 5.57; H8 -1.06 -0.73 6.31; H9 -0.87 1.03 6.15; H10 -1.98 0.14 5.08; C11 -1.35 -2.57 2.78; H12 -2.22 -2.22 2.22; H13 -1.47 -2.34 3.86; H14 -1.30 -3.66 2.66; N15 -0.10 -1.95 2.26; C16 1.03 -2.62 2.98; H17 0.87 -2.55 4.06; H18 1.08 -3.68 2.68; H19 1.99 -2.16 2.71; C20 -2.83 0.64 2.52; H21 -2.96 -0.31 1.99; H22 -3.61 1.33 2.14; H23 -3.01 0.48 3.59; N24 -1.48 1.20 2.26; C25 -1.39 2.49 3.01; H26 -0.44 2.99 2.80; H27 -1.48 2.32 4.10; H28 -2.21 3.16 2.69; I29 2.27 1.67 2.68; Al(s) -1.13 1.56 0.28; Al(s) 0.16 -2.18 0.28; Al(s) 1.62 2.51 0.01"}}, "notes": ["Whatever has over nine atoms other than H is in a wider cell than the rest. Each energy is taken against its own cell's clean slab."], "run_times": ["a search for a fragment's poses with the learned potential PET-MAD (167 atoms): 1,586 s on 16 vCPUs (AMD EPYC).", "a search for a step's saddles with the learned potential PET-MAD (167 atoms): 4,053 s on 16 vCPUs (AMD EPYC).", "rev-vdW-DF2 search for a saddle and its ends in our DFT code, with the learned potential PET-MAD choosing the steps (167 atoms): 2,127 s on 16 vCPUs (Intel Xeon).", "rev-vdW-DF2 relaxation of a slab in our DFT code (138 atoms): 83 s on 16 vCPUs (AMD EPYC).", "rev-vdW-DF2 single point on a slab in our DFT code, with a search for lower electronic states, 2 runs (138 atoms): 58 to 892 s each on 16 vCPUs (AMD EPYC, Intel Xeon).", "r²SCAN+rVV10 single point on a slab in our DFT code, with a search for lower electronic states, 2 runs (138 to 167 atoms): 311 to 882 s each on 16 vCPUs (AMD EPYC, Intel Xeon).", "optB88-vdW single point on a slab in our DFT code, with a search for lower electronic states, 2 runs (138 to 167 atoms): 190 to 238 s each on 16 vCPUs (Intel Xeon).", "RPBE single point on a slab in our DFT code, with a search for lower electronic states, 2 runs (138 to 167 atoms): 100 to 166 s each on 16 vCPUs (AMD EPYC, Intel Xeon).", "searches for saddles and their ends with a learned potential, and not DFT (167 atoms): 17 s on one shared H100.", "a run of our DFT code that needed more memory (167 atoms): 1,600 s on 16 vCPUs (Intel Xeon).", "rev-vdW-DF2 single point on a slab in our DFT code, with a search for lower electronic states (167 atoms): 1,244 s on 32 vCPUs (Intel Xeon).", "rev-vdW-DF2 force constants of an adsorbate by finite differences in our DFT code, 5 runs (167 atoms): 1,131 to 4,577 s each on 16 vCPUs (AMD EPYC, Intel Xeon)."]}